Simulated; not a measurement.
{"formula": "Cu3SbSe3", "space_group": "Pnma", "property": "point defect", "of": {"defect": "Sn on Sb's site"}, "method": {"name": "HSE06 supercell at one k-point, with the atoms held where r²SCAN left them after a search in PBEsol, and corrected for its size", "program": "VASP 6.6.1, with our DFT code for the band gap and the permittivities, and pydefect 0.10.1 for the correction"}, "notes": ["Charges from +1 to −1 were calculated, in a supercell of 56 atoms whose images lie 10.5 Å apart. There, at one mean-value k-point, away from Γ, VASP relaxed eight defect structures with PBEsol, and then, with r²SCAN, the best at each charge that the defect held. A relaxation stops, often at its first step in the second functional, once it is predicted to gain under 4 meV more in the first or 8 meV in the second, and that gain is counted. One that runs out of steps may have up to 50 meV left. The size correction (after Kumagai and Oba) uses a static permittivity of 12.2 to 18.9 by axis.", "Only the nearest neighbours are listed, so longer bonds may be left out.", "A shallow level's depth isn't the hybrid's own, since the model takes its mass and permittivity from the study in r²SCAN.", "The remaining notes are on the crystal's structure and ground state.", "r²SCAN puts Cu's and Ag's filled d levels too high, so such a compound's gap is typically 0.6 to 1.1 eV too narrow, and can close."], "structure": {"cell": {"a": 8.017, "b": 10.604, "c": 6.829}, "sites": [["Cu", "4c", 0.209, 0.25, 0.0532], ["Cu", "8d", 0.1034, 0.0508, 0.2269], ["Sb", "4c", 0.2472, 0.25, 0.6165], ["Se", "4c", 0.0089, 0.25, 0.3555], ["Se", "8d", 0.1576, 0.0598, 0.8449]], "relaxed_in": "r²SCAN", "starting_structure": "a measured one from the Crystallography Open Database"}, "values": {"host_band_gap_eV": 1.32, "stable_charges": [0, -1], "transition_levels": [{"charges": "0/-1", "above_valence_band_eV": 0.03, "below_conduction_band_eV": 1.29, "kind": "shallow acceptor"}]}, "ground_state": {"method": "r²SCAN", "program": "our DFT code", "energy_above_hull_meV_per_atom": 31, "magnetic_order": "none"}, "notes_on_the_results": {"notes": ["VASP then ran HSE06 on two of the defect's structures and on the perfect cell, with the atoms held. Those are the states that were stable in r²SCAN or might become so, and the hybrid hasn't tested any other charge. The valence-band top is the perfect cell's highest level, moved by r²SCAN's step from its k-point to the true top, and the gap of 1.3 eV is HSE06's by our DFT code. These values leave out spin–orbit coupling, which narrows the ground state's gap by 0.03 eV.", "As the Fermi level rises through the gap, the defect's charge goes from 0 to −1. (0/−1) is shallow: no deeper state of its hole was found, and a hydrogen-like model with a calculated band mass of 0.55 free-electron masses binds it by roughly 0.028 eV. No positive state was found to be stable in the gap.", "Counting from the valence-band top, the study from r²SCAN's energies, in the same gap, has (0/−1) shallow, about 0.028 eV from the valence-band top by a hydrogen-like model.", "At a charge of −1, it has 3 Se at 2.69 to 2.76 Å and 1 Cu at 3.02 Å, where Sb had 3 Se at 2.61 to 2.65 Å and 1 Cu at 3.00 Å."], "on_the_method": {"known_error": "Twenty donors' levels were 0.13 eV from measured ones on average, but the eight deeper than 0.1 eV were 0.3 off and the worst 1.2."}}, "run_times": {"this_property": ["Our DFT code, HSE06 single point with band energies (28 atoms, 36 k-points, bands at 4 k-points): 9.9 min on 32 vCPUs (AMD EPYC).", "Our DFT code, r²SCAN single point with band energies (28 atoms, 54 k-points, bands at 4 k-points): 16 s on 16 vCPUs (AMD EPYC).", "Our DFT code, r²SCAN DFPT Γ-point phonons, permittivity and Born charges with their ground state (28 atoms, 54 k-points, further k-points of its own for the field's response): 7.7 min on 16 vCPUs (AMD EPYC).", "pydefect, finite-size charge corrections, 8 runs: 2 to 4 s each on 4 vCPUs (Intel Xeon), summing to 21 s.", "Its runs, timed or not, include those on the perfect crystal, and the semilocal search for the defect's structures."]}}